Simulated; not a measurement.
{"formula": "NiPt2Zn", "space_group": "I4/mmm", "property": "magnetic moments under pressure", "method": {"name": "r²SCAN, from cells of slightly less and more volume with the shape and atoms relaxed, at 0 K", "program": "dft", "known_error": "In our tests of r²SCAN on three strongly magnetic metals, the net moment's fall with pressure was within 12% of the measured one in two of them, but three times too small in YFe₂, and in 29 crystals whose d ln m/d ln V was 1 or more, another meta-GGA found no magnetic order in half, and typically differed by a factor of two in the rest."}, "notes": ["The values leave out spin–orbit coupling.", "The remaining notes are on the crystal's structure and ground state.", "r²SCAN can give a metal moments that are too large, or that the real one lacks, and can choose the wrong order."], "caution": "Some of these results are doubtful; see the notes after them.", "values": {"log_moment_slope_with_log_volume": 0.67, "hydrostatic_bulk_modulus_GPa": 212}, "structure": {"cell": {"a": 3.928, "c": 7.084}, "sites": [["Ni", "2a", 0, 0, 0], ["Pt", "4d", 0, 0.5, 0.25], ["Zn", "2b", 0, 0, 0.5]], "relaxed_in": "r²SCAN", "starting_structure": "a calculated one from the Alexandria database"}, "ground_state": {"method": "r²SCAN", "program": "dft", "energy_above_hull_meV_per_atom": 6, "magnetic_order": "ferromagnetic"}, "notes_on_the_results": {"notes": ["With 2% less and more volume (steps of 0.02 in ln V), and the shape and atoms relaxed, in the same magnetic order, the pressure changes by +4.46 and −4.02 GPa, which is a bulk modulus of 212 GPa. Each 1% of volume changes a by 0.29% and c by 0.41%.", "The integral of the spin density's size, which is 0.40 μB per atom, changes by −1.34% when squeezed and by +1.35% when stretched, so d ln m/d ln V is 0.67. The net moment changes by −0.015 and +0.017 μB per formula unit.", "Its elastic constants didn't settle whether the structure is mechanically stable, and these results are for it with its symmetry kept."]}, "run_times": {"this_property": ["r²SCAN relaxation in a fixed cell, 5 runs (4 atoms, 3,888 k-points, spin-polarised, 1 step): 10 to 16 s each on 16 vCPUs, summing to 67 s."]}}